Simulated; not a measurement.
{"formula": "LaNbO4", "space_group": "C2/c", "property": "point defect", "of": {"defect": "interstitial Nb"}, "method": {"name": "HSE06 supercell at one k-point, with the atoms held where r²SCAN left them after a search in PBEsol, and corrected for its size", "program": "VASP 6.6.1, with our DFT code for the band gap and the permittivities, and pydefect 0.10.1 for the correction", "known_error": "This sort of defect wasn't checked systematically, but donors' levels deeper than 0.1 eV were 0.3 eV from measured ones on average, and anion vacancies' 0.5 eV."}, "notes": ["Charges from +5 to −1 were calculated, in a supercell of 60 atoms whose images lie 10.3 Å apart. There, at one mean-value k-point, away from Γ, VASP relaxed 20 defect structures with PBEsol, and then, with r²SCAN, the best at each charge that the defect held. A relaxation stops, often at its first step in the second functional, once it is predicted to gain under 4 meV more in the first or 8 meV in the second, and that gain is counted. One that runs out of steps may have up to 50 meV left. The size correction (after Kumagai and Oba) uses a static permittivity of 14 to 41 by axis.", "Each charge's spin was chosen in PBEsol, at a k-point that splits degenerate levels, so a higher one may be the true one. Only its likeliest places were calculated, so a lower one may have been missed. Only the nearest neighbours are listed, so longer bonds may be left out.", "The remaining notes are on the crystal's structure and ground state.", "In a wide-gap oxide of Ti, V, Nb, Ta, Mo or W, the gap in r²SCAN is typically 0 to 15% below the measured edge of absorption, by our tests."], "caution": "Some of these results are doubtful; see the notes after them.", "structure": {"cell": {"a": 7.401, "b": 11.563, "c": 5.241, "beta": 131.53}, "sites": [["La", "4e", 0, 0.1287, 0.25], ["Nb", "4e", 0, 0.6069, 0.25], ["O", "8f", 0.1497, 0.2949, 0.6602], ["O", "8f", 0.2386, 0.4665, 0.179]], "relaxed_in": "r²SCAN", "starting_structure": "a measured one from the Crystallography Open Database"}, "values": {"host_band_gap_eV": 5.37, "stable_charges": [5, 4, 3, 2, 1, 0, -1], "transition_levels": [{"charges": "+5/+4", "above_valence_band_eV": 2.34, "below_conduction_band_eV": 3.03}, {"charges": "+4/+3", "above_valence_band_eV": 2.66, "below_conduction_band_eV": 2.71}, {"charges": "+3/+2", "above_valence_band_eV": 3.27, "below_conduction_band_eV": 2.1}, {"charges": "+2/+1", "above_valence_band_eV": 3.45, "below_conduction_band_eV": 1.92}, {"charges": "+1/0", "above_valence_band_eV": 4.26, "below_conduction_band_eV": 1.11}, {"charges": "0/-1", "above_valence_band_eV": 4.49, "below_conduction_band_eV": 0.88}]}, "ground_state": {"method": "r²SCAN", "program": "our DFT code", "energy_above_hull_meV_per_atom": 0, "magnetic_order": "none"}, "notes_on_the_results": {"notes": ["VASP then ran HSE06 on seven of the defect's structures and on the perfect cell, with the atoms held. Those are the states that were stable in r²SCAN or might become so, and the hybrid hasn't tested any other charge. The valence-band top is the perfect cell's highest level, moved by r²SCAN's step from its k-point to the true top, and the gap of 5.4 eV is HSE06's by our DFT code.", "As the Fermi level rises through the gap, the defect's charge goes from +5 to +4, then +3, then +2, then +1, then 0, then −1. (+5/+4) lies 2.34 eV above the valence-band top and 3.03 eV below the conduction-band bottom. (+4/+3) lies 2.66 eV above the valence-band top and 2.71 eV below the conduction-band bottom. (+3/+2) lies 3.27 eV above the valence-band top and 2.10 eV below the conduction-band bottom. (+2/+1) lies 3.45 eV above the valence-band top and 1.92 eV below the conduction-band bottom. (+1/0) lies 4.26 eV above the valence-band top and 1.11 eV below the conduction-band bottom. (0/−1) lies 4.49 eV above the valence-band top and 0.88 eV below the conduction-band bottom.", "Counting from the valence-band top, the study from r²SCAN's energies, in the same gap, has (+5/+4) at 2.40 eV; (+4/+3) at 2.65 eV; (+3/+2) at 3.21 eV; (+2/+1) at 3.42 eV; (+1/0) at 4.14 eV; (0/−1) at 4.42 eV.", "At a charge of +3, it has 6 O at 2.03 to 2.14 Å. At a charge of +2, with one unpaired electron and 80% of the atoms' spin on two Nb, it has 6 O at 2.03 to 2.21 Å. At a charge of +4, with one unpaired electron and 76% of the atoms' spin on one Nb, it has 6 O at 2.02 to 2.10 Å. At a charge of +1, it has 6 O at 2.04 to 2.34 Å. At a charge of +5, it has 6 O at 1.96 to 2.05 Å.", "Where Nb has a partly filled d or f shell, its levels are less sure, since its structures and spins are r²SCAN's, and a hybrid too can misplace such a shell. At a charge of +5 the correction for the cell's size is 3.6 eV. It takes the charge as a point, and hasn't been tested here at so high a charge, so what rests on that state is less sure than usual.", "The charges +2 and 0 are stable by 0.12 eV at most, which is within this method's error, so they may not all be stable. In such a compound of Nb, HSE06's gap may be too wide as well as too narrow, and the levels' depths err with it."]}, "run_times": {"this_property": ["Our DFT code, r²SCAN single point (12 atoms, 60 k-points): 9 s on 4 vCPUs (AMD EPYC).", "Our DFT code, HSE06 single point with band energies (12 atoms, 32 k-points, bands at 6 k-points): 83 s on 16 vCPUs (AMD EPYC).", "Our DFT code, r²SCAN single point with band energies (12 atoms, 128 k-points, bands at 4 k-points): 12 s on 4 vCPUs (AMD EPYC).", "Our DFT code, r²SCAN DFPT Γ-point phonons, permittivity and Born charges with their ground state (12 atoms, 60 k-points, further k-points of its own for the field's response): 13 s on 16 vCPUs (AMD EPYC).", "Our DFT code, r²SCAN DFPT Γ-point phonons with their ground state (12 atoms, 224 k-points): 48 s on 16 vCPUs (Intel Xeon).", "pydefect, finite-size charge corrections, 29 runs: 2 to 3 s each on 4 vCPUs (AMD EPYC), summing to 63 s.", "Its runs, timed or not, include those on the perfect crystal, and the semilocal search for the defect's structures."]}}